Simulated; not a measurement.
{"formula": "SrAg2Zn2", "space_group": "I4/mmm", "property": "optical response and colour of a metal", "method": {"name": "r²SCAN", "program": "dft", "known_error": "In our tests on 21 metals, its reflectance near 633 nm missed the measured one by 4 percentage points in the median, but by 19 to 28 in copper, TiN and AuAl₂, and in an earlier test by 38 in VN."}, "notes": ["The spectrum is that of independent particles, without local fields or spin–orbit coupling. The free electrons' damping isn't calculated, but taken as 0.1 eV. The transitions between bands are smeared by 0.1 eV, and their lifetimes, which would smooth peaks and dips, are left out.", "A reflectance is a flat surface's at normal incidence, and the colour is that of its mirror reflection in daylight. They and ε are means over polarisations. The film is free-standing and has that mean ε, and the sunlight is AM1.5G. The sphere is far smaller than the wavelength, and a value for a range is a mean over photon energy. The dip is the lowest clear local minimum from 390 to 750 nm, and its place is only rough.", "r²SCAN puts the filled d bands of Ag too high, so any transitions from them begin too low, in a true metal by some tenths of an eV.", "The lowest plasmon is taken as the first energy at which ε₁ rises through zero with an ε₂ under 2, or under 5 if that zero is sharp. The strongest peak of energy loss can lie far higher. Over 8 eV ε₁ often grazes zero, so the plasmon can be many eV wide, and another zero could have counted. Its energy hasn't been tested against measurement."], "values": {"unscreened_plasma_energy_of_free_electrons_eV": 5.78, "least_unscreened_plasma_energy_over_polarisations_eV": 5.28, "polarisation_of_plasmon_and_onset": "across c", "lowest_plasmon_eV": 8.54, "interband_onset_eV": null, "reflectance_percent": {"450 nm": 78, "550 nm": 78, "633 nm": 77, "650 nm": 78}, "permittivity_at_633_nm": {"ε1": -16, "ε2": 11}, "dip_in_reflectance": {"wavelength_nm": 600, "reflectance_percent": 74}, "interband_ε2": {"0.5 eV": 66, "0.75 eV": 37, "1 eV": 31, "1.25 eV": 37, "1.5 eV": 23, "2 eV": 11, "3 eV": 2.9, "5 eV": 3.9}, "plasmonic_quality_−ε1/ε2_at_633_nm": 1.4, "colour_CIELAB": {"L*": 91, "a*": -3, "b*": 0, "C*": 3}, "sunlight_absorbed_by_an_opaque_piece_percent": 22, "daylight_through_a_10_nm_film_percent": 33, "width_of_hyperbolic_range_eV": 0.0, "absorption_of_a_small_sphere_in_water_um2_per_um3": {"400 to 700 nm": 24, "700 to 1350 nm": 3.3}, "mean_interband_ε2_from_800_to_2500_nm": 35}, "structure": {"cell": {"a": 4.684, "c": 9.855}, "sites": [["Sr", "2a", 0, 0, 0], ["Ag", "4d", 0, 0.5, 0.25], ["Zn", "4e", 0, 0, 0.3728]], "relaxed_in": "r²SCAN", "starting_structure": "a calculated one from the Open Quantum Materials Database"}, "ground_state": {"method": "r²SCAN", "program": "dft", "energy_above_hull_meV_per_atom": 36, "magnetic_order": "none"}, "notes_on_the_results": {"notes": ["The free electrons' plasma energy is 5.78 eV (6.0 across c and 5.3 along c). The plasmon is given for light polarised across c, where the crystal conducts best. That polarisation's ε₁ first rises through zero at 4.48 eV, but with an ε₂ of 2.9 that is too damped to count as a plasmon. With such a loss a zero counts only if its width is under a fifth of its energy, and this one's width is 2.19 eV. The lowest zero that is sharp, or has little loss, is the plasmon at 8.54 eV. By axis, the lowest plasmons are: none under 8 eV (a zero at 4.48 eV is too damped) across c and 4.26 eV along c.", "Up to 8 eV, the mean ε₂ of the transitions between bands has a local peak of 4.2 at 5.6 eV. For light polarised across c, the ε₂ of the transitions between bands is already over 1 at 0.3 eV, the lowest energy that is looked at, so no onset is given. A clear window, in which it stays under 1 just above the plasmon, is looked for only where the plasmon lies under 5 eV.", "Between 0.5 and 5 eV, a small sphere of it in water absorbs with its most prominent peak at 3.56 eV, where its cross-section for each volume is 166 μm² per μm³ and ε is −3.2 + 1.7i for the polarisation that absorbs most. The sphere's plasmon needs ε₁ near −3.5 and a small ε₂.", "From 5.13 eV to 5.71 eV, ε₁ is negative for one polarisation and positive for another, and that is the widest of several such stretches. But to count as hyperbolic it has to be larger in size than ε₂ in both, and no such range is 0.05 eV wide. Within that stretch it comes nearest at 5.47 eV, where ε is −0.57 + 4.3i across c and 0.53 + 3.9i along c."]}, "run_times": {"this_property": ["r²SCAN single point with independent-particle optics (5 atoms, 600 k-points, 75 bands, k·p interpolation between the k-points): 46 s on 4 vCPUs (AMD EPYC)."]}}